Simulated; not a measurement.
{"series": "Loss of NH2 from MCp(NH2)3 as a radical, in the gas", "what_changes": "the central atom, M", "about": "These values are gathered from the members' own records, and the series may have further members that aren't given here. A pair of members is compared in the methods that have both. The methods disagree on it if two put it in opposite orders, each by more than any stated margin, and it's otherwise too close to tell if one is within that margin. Signs are counted likewise. A percentage is null where the mean size is within the margin. Agreement between methods doesn't show that they're right.", "quantities": [{"quantity": "the reaction's enthalpy at 298 K, in kJ/mol", "methods_and_checks": ["Single points, in Gaussian bases, on PBE0-D3(BJ) structures, with shared vibrational and spin–orbit terms. CCSD(T) is in a triple-zeta basis, with MP2's correction to quadruple zeta. A member may never have been made. The check that follows covers only the members that are marked as within it. On 30 measured transition metals' bond enthalpies (nearly all to F, Cl or methyl, and none of them to Zr or Hf), ωB97M-V is off by a mean of 18 kJ/mol (4.8%), and passes the marks that were set beforehand."], "members": [{"member": "TiCp(NH2)3", "note": "ωB97M-V's reaction energy is 27 kJ/mol below CCSD(T)'s 338 (both electronic), so the main value is unsure.", "ωB97M-V": 296.2, "PBE0-D3(BJ)": 300.2, "r²SCAN-D4": 319.3, "ωB97M(2)": 321.8, "CCSD(T)": 322.9}, {"member": "ZrCp(NH2)3", "ωB97M-V": 395.4, "PBE0-D3(BJ)": 382.2, "r²SCAN-D4": 379.1, "ωB97M(2)": 398.7, "CCSD(T)": 393.9}, {"member": "HfCp(NH2)3", "ωB97M-V": 428.7, "PBE0-D3(BJ)": 410.2, "r²SCAN-D4": 405.9, "ωB97M(2)": 429.6, "CCSD(T)": 425.8}], "agreement": {"margin": 4.0, "all methods": {"on_each_member's_sign": {"agree": 3, "disagree": 0}, "on_each_pair's_order": {"agree": 3, "disagree": 0}}, "PBE0-D3(BJ) against ωB97M-V": {"on_each_member's_sign": {"agree": 3, "disagree": 0}, "on_each_pair's_order": {"agree": 3, "disagree": 0}, "mean_difference": -9.23, "mean_absolute_difference_as_percent_of_the_mean_size": 3.2, "mean_absolute_difference_in_changes_between_members_as_percent_of_their_mean_size": 17.0}, "r²SCAN-D4 against ωB97M-V": {"on_each_member's_sign": {"agree": 3, "disagree": 0}, "on_each_pair's_order": {"agree": 3, "disagree": 0}, "mean_difference": -5.33, "mean_absolute_difference_as_percent_of_the_mean_size": 5.6, "mean_absolute_difference_in_changes_between_members_as_percent_of_their_mean_size": 34.6}, "ωB97M(2) against ωB97M-V": {"on_each_member's_sign": {"agree": 3, "disagree": 0}, "on_each_pair's_order": {"agree": 3, "disagree": 0}, "mean_difference": 9.93, "mean_absolute_difference_as_percent_of_the_mean_size": 2.7, "mean_absolute_difference_in_changes_between_members_as_percent_of_their_mean_size": 18.6}, "CCSD(T) against ωB97M-V": {"on_each_member's_sign": {"agree": 3, "disagree": 0}, "on_each_pair's_order": {"agree": 3, "disagree": 0}, "mean_difference": 7.43, "mean_absolute_difference_as_percent_of_the_mean_size": 2.8, "mean_absolute_difference_in_changes_between_members_as_percent_of_their_mean_size": 22.3}}}, {"quantity": "the length of the bond that breaks, in Å", "methods_and_checks": ["Relaxed in PBE0-D3(BJ), in the DFT code. On 33 measured gas-phase bond lengths, PBE0-D3(BJ) is off by a mean of 0.009 Å (0.5%), and passes the marks that were set beforehand."], "members": [{"member": "TiCp(NH2)3", "PBE0-D3(BJ)": 1.907}, {"member": "ZrCp(NH2)3", "PBE0-D3(BJ)": 2.055}, {"member": "HfCp(NH2)3", "PBE0-D3(BJ)": 2.04}]}]}